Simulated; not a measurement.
{"formula": "Ca2RhIrSn4", "space_group": "Amm2", "property": "Mössbauer parameters", "of": {"nucleus": "193Ir"}, "method": {"name": "r²SCAN", "program": "dft", "known_error": "These runs use's own PAW data, which differ from the ground state's."}, "notes": ["Spin–orbit coupling is left out, which can move the gradients at and beside Ir and Sn. In our tests it moved some heavy elements' by next to nothing, and Bi's in Bi₂Se₃ by over half."], "structure": {"cell": {"a": 7.526, "b": 4.344, "c": 10.875}, "sites": [["Ca", "2a", 0, 0, 0], ["Ca", "2b", 0.5, 0, 0.1338], ["Rh", "2a", 0, 0, 0.2771], ["Ir", "2b", 0.5, 0, 0.8555], ["Sn", "4c", 0.2021, 0, 0.7107], ["Sn", "4c", 0.2963, 0, 0.4202]], "relaxed_in": "r²SCAN", "starting_structure": "a calculated one from the Open Quantum Materials Database"}, "values": {"sites": {"Ir": {"isomer_shift_mm_per_s": -0.21, "quadrupole_splitting_mm_per_s": -1.59, "Vzz_1e21_V_per_m2": -9.81, "asymmetry": 0.58, "Vzz_axis": "along b"}}}, "ground_state": {"method": "r²SCAN", "program": "dft", "energy_above_hull_meV_per_atom": 2, "magnetic_order": "none"}, "notes_on_the_results": {"notes": ["The parameters are for atoms at rest. Velocities are for the γ ray of 73 keV. The splitting has the sign of eQVzz, for the ground level's tabulated quadrupole moment Q of +751 mb (Stone, IAEA, INDC(NDS)-0833, 2021).", "By Löwdin's projections in the DFT code, Ir's d orbitals hold 8.24 electrons, and dxy + dx²−y² − (dxz + dyz)/2 − dz² is −0.06, with z along the axis of Vzz. These counts move charge from anions to cations, so they compare only between sites with like neighbours, and to about 0.03 electron. A positive imbalance makes Vzz more positive, but uneven p orbitals, which aren't counted, often outweigh it.", "The isomer shift is against Ir metal, from the density at the nucleus by a straight line that is fitted to the measured shifts of 7 sites. So few sites make the known error itself unsure, and five of them are complex ions, which we calculated in salts of our own choice."]}, "run_times": {"this_property": ["r²SCAN single point with electric field gradients (8 atoms, 2,240 k-points): 2.1 min on 4 vCPUs (Intel Xeon).", "r²SCAN single point with electric field gradients on a coarser k-mesh as a check (8 atoms, 1,080 k-points): 2.8 min on 4 vCPUs (Intel Xeon).", "r²SCAN single point (8 atoms, 540 k-points): 46 s on 4 vCPUs (AMD EPYC).", "Together these used 23 vCPU-minutes."]}}